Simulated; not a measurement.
{"formula": "AgGa2O2(AsO4)", "space_group": "C2/c", "property": "band gap", "method": {"name": "HSE06, without phonons or spin–orbit coupling, but for the values that name the coupling", "program": "dft", "known_error": "In our tests on 80 compounds of Cu or Ag, HSE06 missed the measured gap by 0.35 eV on average, and was usually too narrow."}, "notes": ["HSE06's band edges were sought on its k-mesh, at points where the ground state's bands lie at or near their edges, and where its own levels pointed to a narrower gap. So a place that symmetry doesn't fix is usually taken from those bands, and is only rough.", "Coordinates of k are in the reciprocal axes of the conventional cell."], "structure": {"cell": {"a": 8.933, "b": 11.287, "c": 5.834, "beta": 114.7}, "sites": [["Ag", "4e", 0, 0.1002, 0.25], ["Ga", "8f", 0.1304, 0.4233, 0.1601], ["As", "4e", 0, 0.8052, 0.25], ["O", "8f", 0.0981, 0.2683, 0.0221], ["O", "8f", 0.1216, 0.4431, 0.4711], ["O", "8f", 0.1303, 0.1008, 0.6951]], "relaxed_in": "r²SCAN", "starting_structure": "a calculated one from the Alexandria database"}, "values": {"band_gap_eV": 3.17, "gap_type": "indirect", "valence_top_at": "near k = (0.18, 0.87, 0.14)", "conduction_bottom_at": "Γ", "least_direct_gap_eV": 3.21, "least_direct_gap_at": "Γ", "band_gap_with_spin_orbit_eV": 3.13}, "ground_state": {"method": "r²SCAN", "program": "dft", "energy_above_hull_meV_per_atom": 70, "band_gap_eV": 1.84, "magnetic_order": "none"}, "notes_on_the_results": {"notes": ["The gap with spin–orbit coupling is HSE06's, less the 0.04 eV that the coupling takes from the gap in r²SCAN on this structure."]}, "run_times": {"this_property": ["HSE06 single point with band energies (20 atoms, 36 k-points, bands at 6 k-points): 25 s on 16 vCPUs (AMD EPYC).", "r²SCAN+SOC single point with band energies (20 atoms, 36 k-points, with a search for the band edges over many further k-points): 18 s on 16 vCPUs (AMD EPYC).", "Together these used 11 vCPU-minutes.", "Of these, the runs added for a study of the band edges with spin–orbit coupling (methods run: r²SCAN+SOC) used 4.8 vCPU-minutes.", "A calculation may also rest on runs that weren't added for it."]}}